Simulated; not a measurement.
{"formula": "BaBr2F8", "space_group": "I-4", "property": "large polarons", "method": {"name": "r²SCAN, by Fröhlich's model and Feynman's solution of it, from the band masses, the Born charges and the vibrations at Γ", "program": "dft", "known_error": "In our tests on six simple semiconductors and halides, the electrons' coupling lay within 20% of the value that follows from measurements in five (listed by Devreese, arXiv:cond-mat/0004497) and was half of it in CuCl (whose measured phonon we took from memory), and holes, edges of d or f bands and compounds of Pb, Bi or Po weren't tested."}, "notes": ["Spin–orbit coupling is left out. Where an edge is made of the levels of Br, other than s levels, it can change that carrier's mass severalfold, and the other values change with the mass.", "Masses are in electron masses, at the polar phonons' energy from each band edge, and α is the Fröhlich coupling. The model leaves out short-range forces, which can trap a carrier whatever its α.", "Here k is in the reciprocal vectors of the cell that is given.", "The remaining notes are on the crystal's structure and ground state.", "The gap of a halide in r²SCAN is typically 25 to 35% too narrow, by our tests."], "structure": {"cell": {"a": 9.672, "c": 8.022}, "sites": [["Ba", "2a", 0, 0, 0], ["Ba", "2c", 0, 0.5, 0.25], ["Br", "8g", 0.1576, 0.2233, 0.6348], ["F", "8g", 0.0161, 0.8207, 0.7309], ["F", "8g", 0.0592, 0.775, 0.2519], ["F", "8g", 0.0848, 0.382, 0.5318], ["F", "8g", 0.1601, 0.2456, 0.0435]], "relaxed_in": "r²SCAN", "starting_structure": "a calculated one from the Materials Project"}, "values": {"electron_frohlich_coupling": null, "electron_polaron_binding_meV": null, "electron_polaron_mass_m_e": null, "hole_frohlich_coupling": null, "hole_polaron_binding_meV": null, "hole_polaron_mass_m_e": null, "mean_longitudinal_polar_phonon_meV": 34}, "ground_state": {"method": "r²SCAN", "program": "dft", "energy_above_hull_meV_per_atom": 0, "magnetic_order": "none"}, "notes_on_the_results": {"notes": ["ε∞ is 2.53 and ε₀ is 8.95, and 1/ε∞ − 1/ε₀, as a mean over directions, is 0.284. The longitudinal polar modes that screen most lie between 10 and 71 meV. One mean stands for them only roughly.", "Electrons, at a point near k = (0, 0, 0.75): the conductivity mass is 3.8, and α uses ⟨√m⟩² = 3.9. Summed over the polar modes, α is 12.29, and with a mean phonon of 34 meV the length √(ħ/2mω) is 5.4 Å. The polaron is bound by 633 meV, and its mass is 1300. The polaron's binding and mass are unsure, since so strongly coupled a carrier may well trap itself and hop, which a large polaron's model doesn't describe. None of these numbers for the electrons counts as a value, since in r²SCAN another valley at a point near k = (0.75, 0.03, 0), or a flat stretch of the band, lies within 0.05 eV of their edge, and the model leaves that out.", "Holes, at Γ: the conductivity mass is 27, and α uses ⟨√m⟩² = 31, over 2 bands. Summed over the polar modes, α is 34.10, and with a mean phonon of 34 meV the length √(ħ/2mω) is 1.9 Å. The polaron is bound by 4300 meV, and its mass is 3300000. With the band's anisotropy, the coupling is taken to add to the polaron's mass as α = 49.70 would in a round band. The bands' mixing, which is left out, would make the polaron heavier. By direction and band, the masses run from about 9.5 to 340 or more, so one mass stands for them only roughly. The polaron's binding and mass are unsure, since so strongly coupled a carrier may well trap itself and hop, which a large polaron's model doesn't describe. None of these numbers for the holes counts as a value, since in r²SCAN another valley at a point near k = (0.36, 0.03, 0), or a flat stretch of the band, lies within 0.05 eV of their edge, and the model leaves that out."]}, "run_times": {"this_property": ["r²SCAN DFPT Γ-point phonons, permittivity and Born charges with their ground state (22 atoms, 3×3×3 k-mesh, further k-points of its own for the field's response): 46 s on 16 vCPUs (AMD EPYC).", "r²SCAN single point with band energies, 2 runs (22 atoms, 3×3×3 k-mesh): 16 s (bands at 49 k-points) and 25 s (bands at 98 k-points) on 16 vCPUs (AMD EPYC).", "r²SCAN single point with band energies, 4 runs (22 atoms, 3×3×3 k-mesh): from 18 s (bands at 10 k-points) to 22 s (bands at 15 k-points) on 4 vCPUs (AMD EPYC), summing to 84 s.", "Together these used 29 vCPU-minutes."]}}